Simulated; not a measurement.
{"formula": "Cs3Rb2NpO6", "space_group": "C2/m", "property": "orbital make-up of the electronic states", "method": {"name": "r²SCAN, with Löwdin's projections of the states", "program": "our DFT code", "known_error": "In our tests on 61 crystals, our DFT code and VASP agreed within 0.05 eV on a centre and 1 point on a share nine times in ten, but another choice of orbitals often changes a share by 10 to 60% of itself, and typically moves a centre by 0.1 eV, or by 0.3 for an early metal's d and 0.7 for a metal's p."}, "notes": ["Our DFT code projects the states on free atoms' orbitals, made orthogonal by Löwdin's method, and our own script averages over energy, so counts and shares are approximate.", "A shell's centre is the mean energy of the middle 80% of its filled states, over all its element's atoms, and its marks are the means around their 10% and 90% points. Its count includes its share of the bonds, so a formally empty shell has one too.", "What a shell has below the lowest energy that is counted, as in the 2s bands of N, O and F, is left out, so its count can be short.", "Energies are from the valence-band top, and states are counted down to −12 eV, or −17 for Cs 5p and Rb 4p. A shell may have gaps between its marks, so its centre is a mean and needn't be a level. Weight in a distant band can pull a mark far out, and the centre too.", "In reality the 5f states of Np are much changed by spin–orbit coupling and by correlation, which are left out, so their figures are only a rough guide.", "The shares of the highest filled and the lowest empty state are means over any states that are degenerate with them. Those within 0.3 eV can differ, since a flatter band nearby can outweigh that state.", "The rest of the states lies in shells that aren't named, such as most elements' outer s, or in no orbital, as between the atoms. Most metals' empty p shells aren't projected on, so their neighbours' counts and shares take in part of that weight.", "The empty d shell of Cs isn't projected on, so the other atoms' shares take in part of that weight.", "The d shell of Np is wide enough to take in part of the neighbours' states, so its weight in the filled states can be too high.", "These states are calculated without spin–orbit coupling, which would split Cs 5p and Rb 4p.", "The remaining notes are on the crystal's structure and ground state.", "Where empty 5f levels set the gap, that in r²SCAN can be far narrower than a hybrid functional's, and we haven't tested it against measurement.", "With spin–orbit coupling a gap in r²SCAN is usually too narrow, so it needn't be nearer the real one than the gap without."], "structure": {"cell": {"a": 6.87, "b": 11.848, "c": 6.893, "beta": 108.77}, "sites": [["Cs", "2a", 0, 0, 0], ["Cs", "4g", 0, 0.3294, 0], ["Rb", "4h", 0, 0.1662, 0.5], ["Np", "2d", 0, 0.5, 0.5], ["O", "4i", 0.3215, 0, 0.6875], ["O", "8j", 0.1808, 0.3794, 0.6788]], "relaxed_in": "r²SCAN", "starting_structure": "a calculated one from the Alexandria database"}, "values": {"filled_shells": {"Cs 5p": {"electrons_per_atom": 5.9, "centre_eV": -7.9, "lower_mark_eV": -8.6, "upper_mark_eV": -7.3}, "Rb 4p": {"electrons_per_atom": 6.0, "centre_eV": -9.81, "lower_mark_eV": -10.1, "upper_mark_eV": -9.5}, "Np 6d": {"electrons_per_atom": 1.8, "centre_eV": -2.53, "lower_mark_eV": -4.4, "upper_mark_eV": -2.2}, "Np 5f": {"electrons_per_atom": 3.5, "centre_eV": -1.61, "lower_mark_eV": -2.0, "upper_mark_eV": -0.5}, "O 2p": {"electrons_per_atom": 4.8, "centre_eV": -1.44, "lower_mark_eV": -2.7, "upper_mark_eV": -0.2}}, "shares_within_0.3_eV_of_the_valence_band_top_percent": {"O 2p": 84, "Np 5f": 7, "the rest": 10}, "shares_within_0.3_eV_of_the_conduction_band_bottom_percent": {"Np 5f": 100}, "shares_of_the_highest_filled_state_percent": {"O 2p": 84, "Np 5f": 6, "the rest": 10}, "shares_of_the_lowest_empty_state_percent": {"Np 5f": 99, "the rest": 1}}, "ground_state": {"method": "r²SCAN", "program": "our DFT code", "energy_above_hull_meV_per_atom": 0, "magnetic_order": "none"}, "notes_on_the_results": {"notes": ["The highest energy at which Cs 5p holds most of the states is −7.26 eV, and the next band begins 4.35 eV above that. The highest energy at which Rb 4p holds most of the states is −9.51 eV, and the next band begins 0.60 eV above that."]}, "run_times": {"this_property": ["Our DFT code, r²SCAN single point with density of states (12 atoms, 100 k-points, 900-point k-mesh for the density of states): 19 s on 16 vCPUs (AMD EPYC)."]}}